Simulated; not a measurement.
{"formula": "CsCuOsBr6", "space_group": "P312", "property": "effective masses", "method": {"name": "r²SCAN+rVV10 without spin–orbit coupling or phonons, as the bare bands' conductivity masses, averaged over each edge's carriers at 300 K", "program": "The DFT code and BoltzTraP2 26.3.1", "known_error": "Our tests don't cover masses that fail their checks, or that are from a gap under 0.1 eV."}, "notes": ["Values are capped at 50 mₑ. A heavier mass is only rough, and the interpolation's noise can make it far too light.", "The remaining notes are on the crystal's structure and ground state.", "r²SCAN binds monovalent Cu in halides too weakly against divalent Cu and the metal, by 0.3 to 0.5 eV for each Cu atom in our tests against measurement. So it makes the real CuCl, CuBr and CuI unstable, and halides with less Cu too stable.", "Without a U, the gap in r²SCAN+rVV10 of a compound with moments on an open d shell can be several times too narrow.", "The magnetic orders were compared without spin–orbit coupling, which is strong on Os, and can change which is lowest.", "r²SCAN+rVV10 can choose the wrong magnetic order, or give one to a crystal that really has none."], "caution": "Some of these results are doubtful; see the notes after them.", "structure": {"cell": {"a": 6.558, "c": 8.165}, "sites": [["Cs", "1a", 0, 0, 0], ["Cu", "1d", "1/3", "2/3", 0.5], ["Os", "1f", "2/3", "1/3", 0.5], ["Br", "6l", 0.3639, 0.0123, 0.6732]], "relaxed_in": "r²SCAN+rVV10", "starting_structure": "a calculated one from the Alexandria database"}, "values": {"electron_mass_mₑ": null, "hole_mass_mₑ": null}, "ground_state": {"method": "r²SCAN+rVV10", "program": "dft", "energy_above_hull_meV_per_atom": 116, "magnetic_order": "ferromagnetic", "kind_of_order_is_decided_in_this_method": false}, "notes_on_the_results": {"notes": ["Carrier masses, by BoltzTraP2 on the DFT code's bands in r²SCAN+rVV10 without spin–orbit coupling, whose gap is 0.07 eV. They are averaged over the carriers in all of a band edge's valleys at 300 K, with one relaxation time. Below, k is in the reciprocal axes of the conventional cell. The figures in these notes are only a guide, and aren't given as values.", "Electrons, whose edge lies at a point near k = (0.22, 0.22, 0.02): 2.84 mₑ in the ab plane and 56 along c, with a harmonic mean of 4.16. Their density-of-states mass, that of one band with both spins which would hold as many carriers as all their valleys do, is 8.25 mₑ. At the edge's own wavevector, the next band of its spin lies 0.16 eV higher. Among the states within 0.1 eV of the edge, that vertical distance falls to about 0.01 eV. The other spin's edge lies about 1.90 eV higher.", "Holes, whose edge lies at a point near k = (0.66, −0.32, 0.11): 1.16 mₑ in the ab plane and 21.8 along c, with a harmonic mean of 1.70. Their density-of-states mass, that of one band with both spins which would hold as many carriers as all their valleys do, is 2.19 mₑ. At the edge's own wavevector, the next band of its spin lies 0.44 eV lower. Among the states within 0.1 eV of the edge, that vertical distance falls to about 0.22 eV. The other spin's edge lies about 0.54 eV lower.", "With a gap under 0.1 eV the masses are unsure, since a slight error in the levels could close it, or change a light mass greatly.", "The remaining notes are on the crystal's structure and ground state.", "The magnetic order is undecided, since the lowest states are too close to rank with confidence."]}, "run_times": {"this_property": ["r²SCAN+rVV10 single point with band energies, 6 runs (9 atoms, 384 k-points, spin-polarised): from 20 s (bands at 32 k-points) to 58 s (bands at 320 k-points) on 16 vCPUs, summing to 3.5 min.", "BoltzTraP2, band interpolation and Boltzmann transport (9 atoms, 5 bands, 448 irreducible k-points): 4 s on 4 vCPUs (AMD EPYC).", "Together these used 57 vCPU-minutes."]}}